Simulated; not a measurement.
{"formula": "BaRuV2O8", "space_group": "P-3", "property": "Bader charges", "method": {"name": "r²SCAN, with Bader's analysis of the density", "program": "our DFT code", "known_error": "In our tests on over 100 crystals, our DFT code's and VASP's mean charges of an element differed by 0.01 e in the median, and by about 0.3 e at most, in perchlorates, where our DFT code's match a calculation with all the electrons."}, "notes": ["A Bader charge is not an oxidation state: in a salt it's usually smaller, and in an alloy it also counts how the atoms share the space.", "Our own script averages the atoms' charges, and gives any maximum of the density on a bond between two like atoms of a non-metal or metalloid to those atoms.", "The remaining notes are on the crystal's structure and ground state.", "r²SCAN can choose the wrong magnetic order, or give one to a crystal that really has none."], "caution": "The crystal's structure or ground state is in some doubt; see the notes after the results.", "values": {"mean_charges_e": {"Ba": 1.69, "Ru": 2.05, "V": 2.24, "O": -1.03}, "mean_basin_volumes_Å3": {"Ba": 24.3, "Ru": 10.4, "V": 7.8, "O": 16.0}}, "structure": {"cell": {"a": 5.33, "c": 7.288}, "sites": [["Ba", "1a", 0, 0, 0], ["Ru", "1b", 0, 0, 0.5], ["V", "2d", "1/3", "2/3", 0.2681], ["O", "2d", "1/3", "2/3", 0.0416], ["O", "6g", 0.0772, 0.32, 0.335]], "relaxed_in": "r²SCAN", "starting_structure": "a calculated one from the Alexandria database"}, "ground_state": {"method": "r²SCAN", "program": "our DFT code", "energy_above_hull_meV_per_atom": 39, "magnetic_order": "antiferromagnetic"}, "notes_on_the_results": {"notes": ["The remaining notes are on the crystal's structure and ground state.", "In its magnetic order, a distortion strains the crystal by up to 0.8% and shifts atoms by up to 0.07 Å, which is averaged out in the structure that is given.", "Without a U, the gap in r²SCAN of a compound with moments on an open d shell can be several times too narrow.", "The ground state leaves out spin–orbit coupling, which is strong on Ru, and can change or remove the moments, and with them the order and any gap."]}, "run_times": {"this_property": ["Our DFT code, r²SCAN single point with Bader charges (24 atoms, 324 k-points, spin-polarised): 3.9 min on 16 vCPUs (Intel Xeon)."]}}